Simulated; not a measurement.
{"formula": "Li3NbO4", "space_group": "I-43m", "property": "point defect", "of": {"defect": "interstitial O"}, "method": {"name": "HSE06 supercell at one k-point, with the atoms relaxed from where r²SCAN left them after a search in PBEsol, and corrected for its size, with r²SCAN's changes of energy in a larger supercell of 256 atoms", "program": "VASP 6.6.1, with our DFT code for the band gap and the permittivities, and pydefect 0.10.1 for the correction", "known_error": "This sort of defect wasn't checked systematically, but donors' levels deeper than 0.1 eV were 0.3 eV from measured ones on average, and anion vacancies' 0.5 eV; those tests had no larger supercell and no relaxation in the hybrid."}, "notes": ["Each charge's spin was chosen at a k-point that splits degenerate levels, and in PBEsol unless another came close there, so a higher one may be the true one. Only its likeliest places were calculated, so a lower one may have been missed. Only the nearest neighbours are listed, so longer bonds may be left out.", "The remaining notes are on the crystal's structure and ground state.", "In a wide-gap oxide of Ti, V, Nb, Ta, Mo or W, the gap in r²SCAN is typically 0 to 15% below the measured edge of absorption, by our tests."], "caution": "Some of these results are doubtful; see the notes after them.", "structure": {"cell": {"a": 8.397}, "sites": [["Li", "24g", 0.1211, 0.1211, 0.3937], ["Nb", "8c", 0.3594, 0.3594, 0.3594], ["O", "8c", 0.1134, 0.1134, 0.1134], ["O", "24g", 0.123, 0.123, 0.6372]], "relaxed_in": "r²SCAN", "starting_structure": "a measured one from the Crystallography Open Database"}, "values": {"host_band_gap_eV": 5.64, "stable_charges": [2, 1, 0, -2], "transition_levels": [{"charges": "+2/+1", "above_valence_band_eV": 0.58, "below_conduction_band_eV": 5.06}, {"charges": "+1/0", "above_valence_band_eV": 1.18, "below_conduction_band_eV": 4.47}, {"charges": "0/-2", "above_valence_band_eV": 3.58, "below_conduction_band_eV": 2.07}], "capture_of_a_carrier": {"charge_before": 1, "captures": "electron", "zero_phonon_line_eV": 4.47, "relaxation_energy_eV": 1.69, "mean_phonon_energy_meV": 91, "huang_rhys_factor": 18.6, "classical_barrier_to_nonradiative_capture_eV": 1.14, "emission_peak_if_radiative_eV": 2.78, "emission_width_at_300_K_eV": 0.95}}, "ground_state": {"method": "r²SCAN", "program": "our DFT code", "energy_above_hull_meV_per_atom": 0, "magnetic_order": "none"}, "notes_on_the_results": {"notes": ["Charges from +2 to −2 were calculated, in a supercell of 128 atoms whose images lie 11.9 Å apart. There, at one mean-value k-point, away from Γ, VASP relaxed 34 defect structures with PBEsol, and then, with r²SCAN, the best at each charge that the defect held. A relaxation stops, often at its first step in the second functional, once it is predicted to gain under 4 meV more in the first or 8 meV in the second, and that gain is counted. One that runs out of steps may have up to 50 meV left. The size correction (after Kumagai and Oba) uses a static permittivity of 17.3.", "VASP then relaxed the perfect cell and six of the defect's structures in HSE06, on the same lattice. The perfect cell's atoms moved by up to 0.02 Å, which gained 0.21 eV, and the defect's structures were given the same moves beforehand. The valence-band top is the perfect cell's highest level, moved by r²SCAN's step from its k-point to the true top. The gap of 5.64 eV is HSE06's by our DFT code on r²SCAN's structure, plus the 0.13 eV by which relaxing widened it at the cell's k-point.", "With r²SCAN, VASP also relaxed the states that are stable or nearly so in a larger supercell, of 256 atoms whose images lie 14.5 Å apart, and corrected them likewise. That changed their energies by 0.00 eV at +2, −0.03 eV at +1, −0.03 eV at 0, −0.10 eV at −1 and −0.04 eV at −2. HSE06 wasn't run in that cell, and its energies at those charges are given the same changes.", "As the Fermi level rises through the gap, the defect's charge goes from +2 to +1, then 0, then −2. (+2/+1) lies 0.58 eV above the valence-band top and 5.06 eV below the conduction-band bottom. (+1/0) lies 1.18 eV above the valence-band top and 4.47 eV below the conduction-band bottom. (0/−2) lies 3.58 eV above the valence-band top and 2.07 eV below the conduction-band bottom. It takes more than one electron at once (negative U), and there the charge −1 lies 0.60 eV higher.", "Counting from the valence-band top, the study from r²SCAN's energies, in HSE06's gap of 5.51 eV on r²SCAN's structure, has (+2/+1) at 0.85 eV; (+1/0) at 1.23 eV; (0/−2) at 3.52 eV.", "At a charge of −2, it has 2 Li at 1.82 Å and 2 Nb at 2.01 Å, and 2 O atoms have moved 0.8 Å away from it. At a charge of 0, it has 1 O at 1.44 Å, and one O atom has moved 0.7 Å away from it. At a charge of +1, with one unpaired electron and 85% of the atoms' spin on two O, it has 1 O at 1.32 Å. At a charge of +2, with two unpaired electrons and 79% of the atoms' spin on two O, it has 1 O at 1.23 Å.", "The defect's own relaxation in HSE06 gained 0.19 eV at +2, 0.06 eV at +1, 0.04 eV at 0, 0.17 eV at −1 and 0.02 eV at −2.", "At a charge of +1 the defect can capture an electron from the conduction-band bottom, which frees 4.47 eV. The atoms then move, by 2.5 amu^½ Å in mass-weighted distance, and give 1.69 eV to phonons, so the emission peaks at 2.78 eV. Of that relaxation, 0.40 eV is the correction for the cell's size, mostly for the ions' polarisation beyond it. The motion and its forces are only those within the cell. By the forces that set off that motion, the phonons' mean energy is 91 meV, and so the Huang–Rhys factor is 19. That makes the band 0.92 eV wide at half its height in the cold, and 0.95 eV at 300 K. The two states' parabolas cross 1.1 eV up, which is the classical barrier to capture without light. Any error in HSE06's gap passes into these energies. Stiff modes rule the phonons' mean energy, so the Huang–Rhys factor is a lower bound. In our one test, HSE06 put the emission of C in GaN 0.6 eV too low.", "In the study in r²SCAN, the last hole at a charge of +2 is bound hardly more deeply, if at all, than one that traps itself in the perfect crystal, which gains 0.74 eV with its self-interaction avoided. So it may belong or pass to the host, and that charge may not be stable. In such a compound of Nb, HSE06's gap may be too wide as well as too narrow, and the levels' depths err with it."]}, "run_times": {"this_property": ["Our DFT code, r²SCAN single point (32 atoms, 32 k-points): 11 s on 4 vCPUs (AMD EPYC).", "Our DFT code, HSE06 single point with band energies (32 atoms, 3×3×3 k-mesh, bands at 3 k-points): 59 s on 16 vCPUs (AMD EPYC).", "Our DFT code, r²SCAN single point with band energies (32 atoms, 4×4×4 k-mesh, bands at 4 k-points): 7 s on 4 vCPUs (AMD EPYC).", "Our DFT code, r²SCAN DFPT Γ-point phonons, permittivity and Born charges with their ground state (32 atoms, 32 k-points, further k-points of its own for the field's response): 29 s on 16 vCPUs (AMD EPYC).", "pydefect, finite-size charge corrections, 46 runs: 2 to 7 s each on 4 vCPUs (AMD EPYC), summing to 1.9 min.", "Its runs, timed or not, include those on the perfect crystal, and the semilocal search for the defect's structures."]}}